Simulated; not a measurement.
{"material": "amorphous Ta₀.₉Al₀.₁O₂.₄ on SiGe", "family": "amorphous insulators on silicon, germanium and other cubic channels", "design": {"channel": "SiGe", "host": "Ta", "guest": "Al", "share": 0.1, "nitrogen": 0}, "what": "one periodic stack of amorphous Ta₀.₉Al₀.₁O₂.₄ and SiGe(001), with two interfaces", "formula": "Al3Ta31Ge44O98Si44", "method": "A stack is periodic, with two abrupt interfaces on SiGe(001), and has no native oxide, interlayer, hydrogen or fixed charge. The insulator has just enough extra anions to take the electrons of the faces' cut bonds. The channel is an unstrained, ordered cell of eight atoms, and not a random alloy. The insulator was melted and quenched between the faces by the learned potential PET-MAD, with every mass set to 25 u, under restraints that keep the channel whole, its back bonds free of anions, the anions apart and the film unpolarised. Then r²SCAN relaxed it for up to about eight steps at one k-point, with the channel's inner planes held, and lined up the two sides by the potentials at their atoms. The insulator's edges are medians over 6 cells of the glass alone, which PET-MAD quenched and r²SCAN relaxed. They are from PBE0 with 1/ε∞ of exact exchange, in one snapshot of PET-MAD's zero-point and 300 K vibrations. The channel's edges are HSE06's at r²SCAN's lattice, with the valence edge raised as spin–orbit coupling raises r²SCAN's. The code is our DFT code, but for the channel's lattice and spin–orbit shift and the glass's ε∞, which are VASP's.", "check_against_measurements": {"summary": "This method failed its check, against internal photoemission from one group on 12 channels and photoemission from seven groups on silicon. Between channels, a change in the insulator's conduction edge over the channel's valence edge was 0.68 eV off (root mean square), where 0.5 was allowed and predicting no change gives 0.70. A change of insulator was 0.69 eV off for electrons, against 0.64, and 0.87 for holes, against 0.92. Without silica, both were about twice as far off as predicting no change. Against internal photoemission, the conduction edges of insulators other than silica lay 0.5 eV too low on silicon, on average, and 0.5 eV too high on germanium. Barriers for holes were 0.7 eV too high on average, and Al₂O₃'s and HfO₂'s on silicon 0.9 to 2.3 eV too high. Nine of the alloy channels weren't compared, SiGe among them. The channel's gap, which the barrier for electrons subtracts, is unchecked, as are the density, the permittivity and the bonds.", "properties": {}}, "caveats": ["The potential feels no long-range field, and it sets where the ions near the interface end up, and so the interface's dipole. Melting eight pairs again in r²SCAN moved their mean barriers by up to 0.7 eV, and the standard errors leave that out.", "A stack has a gap if r²SCAN gives it over 0.3 eV at its one k-point. The others are averaged in, and the mean is unsound if they are the majority.", "By our own rule, a cell is partly crystallised if its cations' strongest Bragg peak is over half a perfect crystal's. Glassy ones have 0.15 to 0.4 of it, and some lie between.", "The hybrid's gaps of these glasses can miss those of real films by about 2 eV either way. Silica's is 9.9 eV against a measured 8.9 (Afanas'ev and Stesmans, 2000)."], "this_stack": {"electron_barrier_ev": 0.587, "hole_barrier_ev": 4.278, "r2scan_gap_at_one_k_point_ev": 0.738}, "mean_of_all_stacks": {"electron_barrier_ev": 0.949, "hole_barrier_ev": 3.917, "percent_with_a_gap": 90.0}, "partly_crystallised": false, "strongest_bragg_peak_of_the_cations": 0.204, "mean_atom_of_the_channel_faces": {"bonds_to_insulator_anions": 2.125, "bonds_to_insulator_cations": 0.0, "bonds_along_the_face": 0.0, "share_with_under_four_bonds": 0.0}, "largest_force_left_ev_angstrom": 0.057, "quench_ps": 13.8, "structure_from_learned_potential": {"lattice_angstrom": [[11.106, 0.0, 0.0], [0.0, 11.106, 0.0], [0.0, 0.0, 32.274]], "sites_fractional": [["Si", 0.0228, 0.0897, 0.4489], ["Ge", 0.2398, 0.25, 0.4146], ["Si", 0.0248, 0.5191, 0.4296], ["Ge", 0.2164, 0.7415, 0.4227], ["Si", 0.528, 0.0285, 0.434], ["Ge", 0.7288, 0.2412, 0.4222], ["Si", 0.5229, 0.5156, 0.4371], ["Ge", 0.7298, 0.7339, 0.4355], ["Si", 0.1118, 0.3854, 0.3806], ["Ge", 0.3898, 0.12, 0.3853], ["Si", 0.1023, 0.8866, 0.384], ["Ge", 0.3829, 0.6252, 0.3919], ["Si", 0.6107, 0.385, 0.386], ["Ge", 0.8901, 0.1201, 0.3903], ["Si", 0.6185, 0.8757, 0.3918], ["Ge", 0.8777, 0.6279, 0.3905], ["Si", 0.9982, 0.2478, 0.3428], ["Ge", 0.2475, 0.9973, 0.3443], ["Si", 0.9995, 0.7486, 0.3435], ["Ge", 0.2532, 0.5074, 0.3442], ["Si", 0.5041, 0.2515, 0.3428], ["Ge", 0.7491, 0.997, 0.3474], ["Si", 0.5019, 0.7509, 0.3464], ["Ge", 0.7487, 0.5035, 0.3456], ["Si", 0.1223, 0.125, 0.3011], ["Ge", 0.3778, 0.375, 0.3011], ["Si", 0.1223, 0.625, 0.3011], ["Ge", 0.3778, 0.875, 0.3011], ["Si", 0.6223, 0.125, 0.3011], ["Ge", 0.8778, 0.375, 0.3011], ["Si", 0.6223, 0.625, 0.3011], ["Ge", 0.8778, 0.875, 0.3011], ["Si", 0.0027, 0.0, 0.2581], ["Ge", 0.2472, 0.25, 0.2581], ["Si", 0.0027, 0.5, 0.2581], ["Ge", 0.2472, 0.75, 0.2581], ["Si", 0.5027, 0.0, 0.2581], ["Ge", 0.7472, 0.25, 0.2581], ["Si", 0.5027, 0.5, 0.2581], ["Ge", 0.7472, 0.75, 0.2581], ["Si", 0.1223, 0.375, 0.2151], ["Ge", 0.3778, 0.125, 0.2151], ["Si", 0.1223, 0.875, 0.2151], ["Ge", 0.3778, 0.625, 0.2151], ["Si", 0.6223, 0.375, 0.2151], ["Ge", 0.8778, 0.125, 0.2151], ["Si", 0.6223, 0.875, 0.2151], ["Ge", 0.8778, 0.625, 0.2151], ["Si", 0.0027, 0.25, 0.1721], ["Ge", 0.2472, 0.0, 0.1721], ["Si", 0.0027, 0.75, 0.1721], ["Ge", 0.2472, 0.5, 0.1721], ["Si", 0.5027, 0.25, 0.1721], ["Ge", 0.7472, 0.0, 0.1721], ["Si", 0.5027, 0.75, 0.1721], ["Ge", 0.7472, 0.5, 0.1721], ["Si", 0.1223, 0.125, 0.129], ["Ge", 0.3778, 0.375, 0.129], ["Si", 0.1223, 0.625, 0.129], ["Ge", 0.3778, 0.875, 0.129], ["Si", 0.6223, 0.125, 0.129], ["Ge", 0.8778, 0.375, 0.129], ["Si", 0.6223, 0.625, 0.129], ["Ge", 0.8778, 0.875, 0.129], ["Si", 0.0093, 0.993, 0.0857], ["Ge", 0.2487, 0.2525, 0.0843], ["Si", 0.0055, 0.5006, 0.0844], ["Ge", 0.2486, 0.7458, 0.084], ["Si", 0.5063, 0.9991, 0.0852], ["Ge", 0.7503, 0.246, 0.0846], ["Si", 0.5093, 0.4948, 0.0879], ["Ge", 0.7513, 0.7452, 0.0868], ["Si", 0.1258, 0.3797, 0.0384], ["Ge", 0.3966, 0.1378, 0.0428], ["Si", 0.1168, 0.8606, 0.0389], ["Ge", 0.394, 0.6225, 0.0458], ["Si", 0.6285, 0.3781, 0.0428], ["Ge", 0.8893, 0.1225, 0.044], ["Si", 0.6233, 0.8658, 0.0437], ["Ge", 0.9006, 0.6459, 0.0434], ["Si", 0.0277, 0.2253, 0.999], ["Ge", 0.2446, 0.0195, 0.0082], ["Si", 0.9911, 0.7876, 0.9775], ["Ge", 0.2887, 0.4882, 0.9989], ["Si", 0.4958, 0.2808, 0.9956], ["Ge", 0.7751, 0.9722, 0.0057], ["Si", 0.5317, 0.7185, 0.9996], ["Ge", 0.7515, 0.5265, 0.0063], ["O", 0.2442, 0.8108, 0.4734], ["Ta", 0.9126, 0.3359, 0.6136], ["Ta", 0.3405, 0.3735, 0.5099], ["O", 0.8527, 0.0002, 0.5241], ["Ta", 0.8462, 0.8469, 0.5342], ["Ta", 0.1796, 0.4547, 0.8604], ["O", 0.0047, 0.462, 0.6267], ["O", 0.758, 0.3404, 0.6412], ["O", 0.0573, 0.0691, 0.9018], ["Ta", 0.906, 0.5381, 0.916], ["O", 0.4947, 0.3518, 0.6464], ["O", 0.4007, 0.7438, 0.7386], ["O", 0.7542, 0.0189, 0.7336], ["O", 0.6282, 0.1311, 0.4434], ["O", 0.867, 0.8617, 0.9809], ["O", 0.1054, 0.4365, 0.8086], ["O", 0.7703, 0.8975, 0.6611], ["O", 0.3627, 0.2986, 0.7359], ["O", 0.6893, 0.7538, 0.8338], ["Ta", 0.6295, 0.5898, 0.8559], ["Ta", 0.6964, 0.3893, 0.7727], ["O", 0.9954, 0.6331, 0.7831], ["Ta", 0.0928, 0.8544, 0.6184], ["Ta", 0.6264, 0.252, 0.6669], ["O", 0.0623, 0.5527, 0.8854], ["O", 0.6747, 0.1131, 0.6402], ["O", 0.2159, 0.2913, 0.5388], ["O", 0.3492, 0.3648, 0.8312], ["O", 0.7649, 0.7826, 0.4858], ["O", 0.6268, 0.6129, 0.447], ["O", 0.2112, 0.7421, 0.8066], ["O", 0.4036, 0.7169, 0.5856], ["O", 0.3096, 0.5718, 0.8702], ["O", 0.6635, 0.9927, 0.817], ["Ta", 0.8841, 0.9305, 0.7054], ["O", 0.2682, 0.6416, 0.6823], ["Ta", 0.5804, 0.8682, 0.8492], ["O", 0.0461, 0.9351, 0.806], ["O", 0.3787, 0.9839, 0.5686], ["O", 0.4422, 0.8432, 0.8177], ["Ta", 0.6686, 0.9477, 0.6172], ["O", 0.2952, 0.2099, 0.6091], ["O", 0.5163, 0.7117, 0.8837], ["O", 0.167, 0.0413, 0.5282], ["Al", 0.294, 0.7984, 0.6999], ["O", 0.5631, 0.4583, 0.7434], ["O", 0.5534, 0.3234, 0.8044], ["Ta", 0.0113, 0.4761, 0.7599], ["O", 0.9045, 0.3844, 0.8868], ["O", 0.7144, 0.0429, 0.9625], ["O", 0.766, 0.3126, 0.473], ["O", 0.2444, 0.0192, 0.8584], ["O", 0.8029, 0.1635, 0.8941], ["O", 0.9091, 0.8197, 0.7449], ["O", 0.5679, 0.2245, 0.9571], ["O", 0.4598, 0.157, 0.6823], ["Ta", 0.3732, 0.6957, 0.791], ["O", 0.9774, 0.2323, 0.6577], ["O", 0.5545, 0.4574, 0.8802], ["Ta", 0.6732, 0.1039, 0.7742], ["O", 0.3461, 0.949, 0.7159], ["O", 0.1401, 0.3171, 0.8888], ["O", 0.7196, 0.8385, 0.5763], ["Al", 0.3823, 0.8647, 0.6069], ["O", 0.6357, 0.6247, 0.9842], ["Ta", 0.0745, 0.1973, 0.7025], ["O", 0.0171, 0.1878, 0.8342], ["O", 0.9789, 0.453, 0.4735], ["O", 0.0602, 0.3086, 0.7429], ["Ta", 0.2655, 0.6327, 0.576], ["O", 0.1235, 0.6678, 0.616], ["O", 0.7205, 0.4997, 0.815], ["O", 0.1542, 0.8052, 0.7287], ["O", 0.2066, 0.371, 0.6729], ["Ta", 0.0714, 0.784, 0.7764], ["O", 0.2339, 0.1478, 0.6886], ["Ta", 0.3619, 0.1001, 0.7337], ["O", 0.7641, 0.2336, 0.7933], ["Ta", 0.1314, 0.0733, 0.8206], ["Ta", 0.1821, 0.9575, 0.9137], ["O", 0.4804, 0.9972, 0.4815], ["Ta", 0.9679, 0.2277, 0.8943], ["Ta", 0.1613, 0.152, 0.5723], ["O", 0.1559, 0.128, 0.4349], ["O", 0.2879, 0.533, 0.5286], ["O", 0.448, 0.7535, 0.9604], ["O", 0.4448, 0.2355, 0.5272], ["O", 0.6174, 0.0521, 0.5646], ["O", 0.1332, 0.1273, 0.993], ["O", 0.1268, 0.6162, 0.4417], ["O", 0.1316, 0.021, 0.6095], ["O", 0.6669, 0.25, 0.7226], ["O", 0.2905, 0.0033, 0.9536], ["Ta", 0.6484, 0.1227, 0.9159], ["O", 0.983, 0.1916, 0.4842], ["O", 0.5045, 0.0974, 0.7648], ["Ta", 0.9037, 0.3288, 0.5028], ["O", 0.9702, 0.6608, 0.9532], ["O", 0.2696, 0.8499, 0.645], ["O", 0.0602, 0.5353, 0.7085], ["O", 0.0079, 0.8739, 0.6676], ["O", 0.9771, 0.2538, 0.9531], ["O", 0.5201, 0.8961, 0.6313], ["O", 0.7777, 0.6082, 0.8896], ["Ta", 0.1307, 0.8747, 0.5095], ["O", 0.2748, 0.3381, 0.4599], ["O", 0.9924, 0.062, 0.721], ["O", 0.0777, 0.8607, 0.9446], ["O", 0.4757, 0.4511, 0.479], ["O", 0.2232, 0.1107, 0.7731], ["O", 0.0336, 0.9567, 0.4668], ["O", 0.8242, 0.4656, 0.9614], ["O", 0.8509, 0.4367, 0.7494], ["O", 0.198, 0.8057, 0.5616], ["O", 0.8557, 0.3759, 0.5564], ["O", 0.0103, 0.2235, 0.5784], ["O", 0.2762, 0.5764, 0.9522], ["Al", 0.4922, 0.3293, 0.856], ["O", 0.276, 0.5011, 0.6117], ["Ta", 0.4162, 0.4121, 0.7744], ["Ta", 0.1614, 0.5396, 0.6593], ["Ta", 0.359, 0.6798, 0.914], ["O", 0.5926, 0.9675, 0.897], ["O", 0.9604, 0.8519, 0.5841], ["O", 0.5007, 0.5916, 0.8104], ["O", 0.5422, 0.1978, 0.8773], ["Ta", 0.4805, 0.0707, 0.535], ["O", 0.3894, 0.3716, 0.9801], ["Ta", 0.3436, 0.2754, 0.6588], ["O", 0.2666, 0.8072, 0.8973], ["O", 0.3074, 0.539, 0.7695], ["O", 0.0001, 0.7716, 0.5124]]}, "structure_after_r2scan": {"lattice_angstrom": [[11.106, 0.0, 0.0], [0.0, 11.106, 0.0], [0.0, 0.0, 32.274]], "sites_fractional": [["Si", 0.0134, 0.0986, 0.4513], ["Ge", 0.2321, 0.2473, 0.415], ["Si", 0.0232, 0.5242, 0.4276], ["Ge", 0.2078, 0.7491, 0.4227], ["Si", 0.5248, 0.0283, 0.4314], ["Ge", 0.7182, 0.2444, 0.4209], ["Si", 0.5176, 0.5182, 0.4347], ["Ge", 0.724, 0.7312, 0.4327], ["Si", 0.1106, 0.3853, 0.3805], ["Ge", 0.3818, 0.1193, 0.3852], ["Si", 0.0898, 0.8933, 0.385], ["Ge", 0.3761, 0.6329, 0.3928], ["Si", 0.6039, 0.3856, 0.3842], ["Ge", 0.8855, 0.1278, 0.3922], ["Si", 0.6173, 0.8758, 0.3906], ["Ge", 0.8751, 0.6302, 0.3891], ["Si", 0.9967, 0.2479, 0.3428], ["Ge", 0.2419, 0.9924, 0.3442], ["Si", 0.001, 0.7494, 0.343], ["Ge", 0.2534, 0.5076, 0.3442], ["Si", 0.4993, 0.2486, 0.3422], ["Ge", 0.7508, 0.9986, 0.3475], ["Si", 0.5001, 0.7503, 0.3455], ["Ge", 0.7474, 0.5017, 0.3447], ["Si", 0.1223, 0.125, 0.3011], ["Ge", 0.3778, 0.375, 0.3011], ["Si", 0.1223, 0.625, 0.3011], ["Ge", 0.3778, 0.875, 0.3011], ["Si", 0.6223, 0.125, 0.3011], ["Ge", 0.8778, 0.375, 0.3011], ["Si", 0.6223, 0.625, 0.3011], ["Ge", 0.8778, 0.875, 0.3011], ["Si", 0.0027, 0.0, 0.2581], ["Ge", 0.2472, 0.25, 0.2581], ["Si", 0.0027, 0.5, 0.2581], ["Ge", 0.2472, 0.75, 0.2581], ["Si", 0.5027, 0.0, 0.2581], ["Ge", 0.7472, 0.25, 0.2581], ["Si", 0.5027, 0.5, 0.2581], ["Ge", 0.7472, 0.75, 0.2581], ["Si", 0.1223, 0.375, 0.2151], ["Ge", 0.3778, 0.125, 0.2151], ["Si", 0.1223, 0.875, 0.2151], ["Ge", 0.3778, 0.625, 0.2151], ["Si", 0.6223, 0.375, 0.2151], ["Ge", 0.8778, 0.125, 0.2151], ["Si", 0.6223, 0.875, 0.2151], ["Ge", 0.8778, 0.625, 0.2151], ["Si", 0.0027, 0.25, 0.1721], ["Ge", 0.2472, 0.0, 0.1721], ["Si", 0.0027, 0.75, 0.1721], ["Ge", 0.2472, 0.5, 0.1721], ["Si", 0.5027, 0.25, 0.1721], ["Ge", 0.7472, 0.0, 0.1721], ["Si", 0.5027, 0.75, 0.1721], ["Ge", 0.7472, 0.5, 0.1721], ["Si", 0.1223, 0.125, 0.129], ["Ge", 0.3778, 0.375, 0.129], ["Si", 0.1223, 0.625, 0.129], ["Ge", 0.3778, 0.875, 0.129], ["Si", 0.6223, 0.125, 0.129], ["Ge", 0.8778, 0.375, 0.129], ["Si", 0.6223, 0.625, 0.129], ["Ge", 0.8778, 0.875, 0.129], ["Si", 0.0053, 0.9961, 0.0859], ["Ge", 0.248, 0.2529, 0.0848], ["Si", 0.0024, 0.5038, 0.0849], ["Ge", 0.2449, 0.7495, 0.085], ["Si", 0.5036, 0.0005, 0.0859], ["Ge", 0.7475, 0.2478, 0.0856], ["Si", 0.506, 0.4967, 0.0883], ["Ge", 0.7491, 0.7472, 0.0867], ["Si", 0.1218, 0.3812, 0.04], ["Ge", 0.3934, 0.1362, 0.0425], ["Si", 0.113, 0.8635, 0.0396], ["Ge", 0.3869, 0.6239, 0.0468], ["Si", 0.6228, 0.3757, 0.0436], ["Ge", 0.8811, 0.1238, 0.0438], ["Si", 0.6169, 0.8667, 0.0441], ["Ge", 0.8941, 0.643, 0.0421], ["Si", 0.0234, 0.228, 0.0019], ["Ge", 0.2373, 0.0206, 0.0105], ["Si", 0.9757, 0.7789, 0.983], ["Ge", 0.2833, 0.4864, 0.0013], ["Si", 0.4902, 0.2804, 0.9971], ["Ge", 0.7649, 0.9734, 0.0065], ["Si", 0.5248, 0.7178, 0.0011], ["Ge", 0.742, 0.5232, 0.0085], ["O", 0.2305, 0.8167, 0.4746], ["Ta", 0.8939, 0.3492, 0.6114], ["Ta", 0.3391, 0.3757, 0.5078], ["O", 0.8164, 0.0064, 0.5147], ["Ta", 0.8382, 0.8567, 0.5278], ["Ta", 0.1625, 0.4568, 0.8611], ["O", 0.9812, 0.4778, 0.626], ["O", 0.7371, 0.3528, 0.6366], ["O", 0.0442, 0.0713, 0.9115], ["Ta", 0.8871, 0.5375, 0.9169], ["O", 0.4803, 0.3678, 0.6471], ["O", 0.3904, 0.7454, 0.7345], ["O", 0.7623, 0.0238, 0.732], ["O", 0.6215, 0.1324, 0.4436], ["O", 0.8565, 0.8629, 0.9823], ["O", 0.0898, 0.4369, 0.8084], ["O", 0.7646, 0.9155, 0.6579], ["O", 0.3488, 0.3058, 0.734], ["O", 0.6761, 0.7528, 0.8325], ["Ta", 0.6136, 0.59, 0.855], ["Ta", 0.6817, 0.3904, 0.7714], ["O", 0.9836, 0.6354, 0.7817], ["Ta", 0.0963, 0.8738, 0.613], ["Ta", 0.6112, 0.2616, 0.6643], ["O", 0.0449, 0.5529, 0.8849], ["O", 0.6574, 0.122, 0.6372], ["O", 0.2093, 0.2993, 0.5387], ["O", 0.336, 0.3637, 0.8292], ["O", 0.7554, 0.7769, 0.4844], ["O", 0.6262, 0.6085, 0.4465], ["O", 0.1996, 0.7458, 0.803], ["O", 0.4009, 0.707, 0.587], ["O", 0.2945, 0.5659, 0.8724], ["O", 0.6502, 0.9911, 0.8127], ["Ta", 0.8855, 0.9361, 0.6997], ["O", 0.2481, 0.6461, 0.6804], ["Ta", 0.5685, 0.8693, 0.8467], ["O", 0.03, 0.9349, 0.8011], ["O", 0.3788, 0.9785, 0.5651], ["O", 0.4301, 0.8445, 0.8147], ["Ta", 0.6625, 0.9569, 0.613], ["O", 0.2903, 0.2193, 0.6079], ["O", 0.5011, 0.7119, 0.8817], ["O", 0.1595, 0.0457, 0.5316], ["Al", 0.2829, 0.8021, 0.6964], ["O", 0.5498, 0.4597, 0.7424], ["O", 0.5398, 0.3265, 0.8034], ["Ta", 0.999, 0.4766, 0.7594], ["O", 0.8937, 0.3817, 0.8889], ["O", 0.6979, 0.0373, 0.9624], ["O", 0.7499, 0.3222, 0.4713], ["O", 0.2132, 0.0088, 0.8593], ["O", 0.7947, 0.1627, 0.8967], ["O", 0.9034, 0.8203, 0.7383], ["O", 0.5601, 0.2255, 0.9576], ["O", 0.4477, 0.169, 0.6787], ["Ta", 0.3609, 0.7001, 0.7871], ["O", 0.9488, 0.2495, 0.6577], ["O", 0.5374, 0.4578, 0.8787], ["Ta", 0.6673, 0.1022, 0.7701], ["O", 0.3364, 0.9529, 0.7118], ["O", 0.1289, 0.3192, 0.8904], ["O", 0.7327, 0.8456, 0.5757], ["Al", 0.3811, 0.86, 0.603], ["O", 0.63, 0.625, 0.9867], ["Ta", 0.0653, 0.2155, 0.6968], ["O", 0.0119, 0.1761, 0.8382], ["O", 0.9709, 0.4614, 0.4712], ["O", 0.0439, 0.3049, 0.7431], ["Ta", 0.2589, 0.6323, 0.5755], ["O", 0.112, 0.6718, 0.6129], ["O", 0.7046, 0.5009, 0.8139], ["O", 0.1438, 0.8133, 0.725], ["O", 0.1749, 0.3672, 0.6705], ["Ta", 0.0586, 0.7859, 0.7719], ["O", 0.2264, 0.1578, 0.687], ["Ta", 0.3516, 0.1039, 0.7301], ["O", 0.7487, 0.234, 0.7918], ["Ta", 0.1217, 0.0685, 0.8175], ["Ta", 0.1632, 0.9511, 0.9177], ["O", 0.4757, 0.9908, 0.4787], ["Ta", 0.9604, 0.2263, 0.8982], ["Ta", 0.1522, 0.1659, 0.5712], ["O", 0.1512, 0.1326, 0.4412], ["O", 0.2856, 0.5333, 0.5292], ["O", 0.4433, 0.7488, 0.9605], ["O", 0.4352, 0.2327, 0.5247], ["O", 0.6121, 0.0538, 0.5615], ["O", 0.1306, 0.1329, 0.9954], ["O", 0.1267, 0.6174, 0.4415], ["O", 0.1307, 0.0401, 0.6146], ["O", 0.6596, 0.2555, 0.7192], ["O", 0.2771, 0.9984, 0.9552], ["Ta", 0.638, 0.1221, 0.9163], ["O", 0.9708, 0.2005, 0.4871], ["O", 0.5004, 0.0997, 0.758], ["Ta", 0.8889, 0.3409, 0.4997], ["O", 0.9508, 0.6611, 0.9522], ["O", 0.2663, 0.8524, 0.6411], ["O", 0.0479, 0.5342, 0.7078], ["O", 0.9965, 0.8646, 0.6587], ["O", 0.9696, 0.2598, 0.9562], ["O", 0.5194, 0.8925, 0.6275], ["O", 0.7545, 0.6037, 0.8906], ["Ta", 0.1153, 0.8764, 0.5106], ["O", 0.2665, 0.343, 0.4595], ["O", 0.9977, 0.0644, 0.7111], ["O", 0.0676, 0.8516, 0.9494], ["O", 0.4711, 0.4529, 0.4774], ["O", 0.2284, 0.1101, 0.7734], ["O", 0.0186, 0.9675, 0.472], ["O", 0.8102, 0.463, 0.962], ["O", 0.838, 0.4398, 0.7498], ["O", 0.2024, 0.8063, 0.5615], ["O", 0.8456, 0.385, 0.554], ["O", 0.001, 0.2337, 0.5806], ["O", 0.2678, 0.5752, 0.9545], ["Al", 0.4783, 0.3273, 0.8548], ["O", 0.2613, 0.4995, 0.6132], ["Ta", 0.4009, 0.4165, 0.7739], ["Ta", 0.1402, 0.5467, 0.6563], ["Ta", 0.3488, 0.6769, 0.9155], ["O", 0.5844, 0.9673, 0.8942], ["O", 0.9835, 0.8938, 0.57], ["O", 0.482, 0.5917, 0.8084], ["O", 0.5313, 0.1984, 0.8773], ["Ta", 0.4754, 0.0685, 0.5309], ["O", 0.3846, 0.3722, 0.9818], ["Ta", 0.3295, 0.2897, 0.6572], ["O", 0.2545, 0.8026, 0.9], ["O", 0.2911, 0.5426, 0.7674], ["O", 0.9913, 0.7656, 0.5085]]}, "definitions": "The barrier for holes is the channel's valence edge less the insulator's, and that for electrons is the insulator's conduction edge less the channel's. By our own rule, the glass's valence edge passes over one filled level for every 20 anions, which in oxides usually puts it 0.2 to 0.7 eV under the highest, and with nitrogen can put it further. Its conduction edge passes over up to as many empty levels that are spread over fewer than ten atoms.", "run_times": ["r²SCAN and HSE06 on the channel's crystal in our DFT code (8 atoms): 40 s on 16 vCPUs (AMD EPYC).", "melt, quench and vibrations of the glass with PET-MAD, 6 runs (102 atoms): 797 to 1,451 s each on 4 vCPUs (AMD EPYC, Intel Xeon).", "r²SCAN relaxation of the glass in our DFT code, 6 runs (102 atoms): 92 to 294 s each on 16 vCPUs (AMD EPYC).", "levels of the glass in our DFT code, once with HSE06 and twice with dielectric-dependent PBE0, 6 runs (102 atoms): 207 to 438 s each on 16 vCPUs (AMD EPYC, Intel Xeon).", "melt and quench of the insulator on the channel with PET-MAD, 10 runs (220 atoms): 564 to 1,310 s each on 16 vCPUs (AMD EPYC, Intel Xeon).", "r²SCAN relaxation of the stack in our DFT code, 10 runs (220 atoms): 150 to 591 s each on 16 vCPUs (AMD EPYC, Intel Xeon)."]}